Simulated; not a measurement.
{"material": "amorphous Ca₀.₆Al₀.₄O₁.₂ on GaN", "family": "amorphous insulators on GaN and silicon carbide", "design": {"channel": "GaN", "host": "Ca", "guest": "Al", "share": 0.4, "nitrogen": 0}, "what": "one cell of amorphous Ca₀.₆Al₀.₄O₁.₂", "formula": "Al22Ca33O66", "method": "Quenched from the melt with the learned potential PET-MAD, which also gave the vibrations, and relaxed with its cell in r²SCAN (our DFT code). The gap with vibrations is from one snapshot, so its difference from the gap at rest is noisy. A gap is at Γ. It passes over one filled level for every 20 anions, and up to as many empty ones that are spread over fewer than ten atoms. Our DFT code is version 0.2.0, and VASP is version 6.6.1, in our patched build r10. PET-MAD gives forces in two ways, as the gradient of its energy and by a quicker direct prediction, which needn't agree with it. This cell was quenched with the gradient, and the glasses in the method's own check against measurements with the direct forces. The optical permittivity is from r²SCAN in VASP.", "check_against_measurements": {"summary": "Barriers for holes were compared with 18 photoemission values from three groups, mostly of simple oxides on GaN. A change of insulator within one group's values was 0.63 eV off, against 1.03 eV for predicting no change, but among the metal oxides alone it was hardly better than predicting no change. Barriers for electrons failed the same check (1.6 eV off, no better than no change), and oxynitrides, the interface's own dipole and the other properties are unchecked.", "properties": {"barrier for holes": {"bar": "missed, with an error in a change of 0.63 eV, where 0.5 was allowed and predicting no change gives 1.03", "least_change_taken_as_resolved": "0.65 eV"}}, "failed": {"barrier for electrons": "an error in a change of 1.63 eV, against a bar of 0.50 and 1.60 for predicting no change"}}, "known_limit": "Against 12 measured cases on GaN and SiC, ten of this method's conduction edges were within about 0.8 eV, as often high as low. MgO's was about 3 eV too low, and that of an oxide of Al and Ti 1.5 eV too high. So a change in the barrier for electrons between insulators was no better than predicting none.", "caveats": ["By our own rule, a cell is partly crystallised if its cations' strongest Bragg peak is over half a perfect crystal's. Glassy ones have 0.15 to 0.4 of it, and some lie between.", "The hybrid's gaps of these glasses can miss those of real films by about 2 eV either way. Silica's is 9.9 eV against a measured 8.9 (Afanas'ev and Stesmans, 2000), and MgO's barriers on GaN are 2.3 eV for holes and 0.1 for electrons, against a measured 1.2 and 2.8 (Supardan and colleagues, 2019)."], "quench_ps": 13.8, "partly_crystallised": false, "density_g_cm3": 2.818, "optical_permittivity_zz": 2.868, "gap_ev": {"r2scan": 3.812, "hse06": 4.787, "dielectric_dependent_pbe0": 6.408, "dielectric_dependent_pbe0_with_vibrations": 6.136}, "cations": {"Al": {"anions_around": 4.0, "median_bond_angstrom": 1.77}, "Ca": {"anions_around": 5.697, "median_bond_angstrom": 2.369}}, "largest_force_left_ev_angstrom": 0.042, "structure_from_learned_potential": {"lattice_angstrom": [[12.05, 0.0, 0.0], [0.0, 12.05, 0.0], [0.0, 0.0, 12.05]], "sites_fractional": [["Ca", 0.8318, 0.1757, 0.7135], ["Al", 0.1008, 0.5577, 0.9751], ["Ca", 0.1831, 0.4683, 0.4141], ["Al", 0.3089, 0.8344, 0.4059], ["Ca", 0.1222, 0.3492, 0.0828], ["O", 0.568, 0.2439, 0.9052], ["O", 0.651, 0.2043, 0.4119], ["O", 0.7771, 0.995, 0.2033], ["Ca", 0.4606, 0.8997, 0.006], ["Ca", 0.2711, 0.3995, 0.822], ["O", 0.9948, 0.2228, 0.0571], ["Ca", 0.5581, 0.0933, 0.7405], ["O", 0.822, 0.9473, 0.6785], ["O", 0.9041, 0.1262, 0.5455], ["Ca", 0.0484, 0.6133, 0.7074], ["Al", 0.4669, 0.4813, 0.6043], ["O", 0.0581, 0.715, 0.2563], ["Al", 0.1581, 0.1729, 0.8125], ["O", 0.715, 0.7539, 0.7412], ["Ca", 0.8446, 0.3158, 0.1021], ["O", 0.4777, 0.4432, 0.13], ["O", 0.1045, 0.3334, 0.2812], ["O", 0.1445, 0.6178, 0.5281], ["Ca", 0.5053, 0.2447, 0.08], ["O", 0.7011, 0.1796, 0.0816], ["O", 0.8862, 0.2609, 0.2857], ["Ca", 0.3548, 0.2744, 0.5857], ["O", 0.5543, 0.593, 0.5977], ["Ca", 0.0578, 0.2248, 0.5848], ["O", 0.3101, 0.5395, 0.2693], ["O", 0.5255, 0.3706, 0.5234], ["Ca", 0.9546, 0.8865, 0.214], ["Ca", 0.8066, 0.1103, 0.3555], ["O", 0.2285, 0.5196, 0.0508], ["O", 0.8954, 0.4827, 0.3121], ["O", 0.5188, 0.0677, 0.1605], ["O", 0.1755, 0.0635, 0.537], ["O", 0.3732, 0.9625, 0.4391], ["Al", 0.5933, 0.5289, 0.1688], ["Ca", 0.702, 0.7968, 0.1536], ["O", 0.1151, 0.5004, 0.8419], ["Ca", 0.4896, 0.7005, 0.3129], ["Ca", 0.3603, 0.9965, 0.2369], ["Al", 0.3137, 0.0153, 0.564], ["Ca", 0.1525, 0.8725, 0.9716], ["Ca", 0.9178, 0.6172, 0.1937], ["Al", 0.7887, 0.6253, 0.7427], ["Al", 0.6493, 0.2896, 0.5296], ["Ca", 0.7332, 0.3832, 0.3161], ["O", 0.3707, 0.7288, 0.4832], ["O", 0.4524, 0.0146, 0.8629], ["Ca", 0.7926, 0.5325, 0.9685], ["O", 0.9976, 0.0105, 0.3527], ["Al", 0.8881, 0.4227, 0.5776], ["O", 0.8646, 0.5652, 0.6216], ["O", 0.7169, 0.4605, 0.1302], ["Ca", 0.2197, 0.6958, 0.1858], ["Al", 0.0907, 0.9721, 0.458], ["O", 0.7598, 0.3912, 0.5093], ["O", 0.2962, 0.9444, 0.0714], ["O", 0.5684, 0.668, 0.1417], ["O", 0.4292, 0.4088, 0.7237], ["Al", 0.6611, 0.0399, 0.1239], ["Al", 0.3329, 0.4661, 0.1446], ["O", 0.9045, 0.6484, 0.8337], ["Al", 0.239, 0.2625, 0.2818], ["Al", 0.2546, 0.7832, 0.7455], ["O", 0.1693, 0.8555, 0.4243], ["O", 0.3432, 0.5003, 0.5236], ["O", 0.2059, 0.0371, 0.846], ["O", 0.2958, 0.3049, 0.4058], ["Ca", 0.6097, 0.379, 0.7856], ["O", 0.7535, 0.0883, 0.8652], ["Ca", 0.7007, 0.5781, 0.4909], ["O", 0.1912, 0.2595, 0.927], ["Ca", 0.9331, 0.0712, 0.9683], ["Al", 0.3302, 0.9674, 0.8128], ["O", 0.7391, 0.7565, 0.5195], ["Ca", 0.7471, 0.9008, 0.8701], ["Ca", 0.0302, 0.134, 0.2219], ["O", 0.9289, 0.3394, 0.6869], ["O", 0.9385, 0.8826, 0.9032], ["Al", 0.7195, 0.8499, 0.6307], ["O", 0.5967, 0.5223, 0.3215], ["Al", 0.9392, 0.7412, 0.9423], ["Al", 0.9714, 0.3649, 0.3417], ["O", 0.1136, 0.7818, 0.7577], ["Al", 0.704, 0.2048, 0.9363], ["O", 0.053, 0.9929, 0.0878], ["Al", 0.7379, 0.8299, 0.3931], ["O", 0.2199, 0.1284, 0.2369], ["O", 0.3084, 0.9099, 0.6733], ["O", 0.3432, 0.8071, 0.2687], ["O", 0.8315, 0.7655, 0.3029], ["Ca", 0.2084, 0.1004, 0.0468], ["O", 0.0742, 0.6998, 0.9968], ["O", 0.5912, 0.9199, 0.629], ["Ca", 0.4919, 0.7567, 0.6471], ["O", 0.3166, 0.8294, 0.8691], ["O", 0.7997, 0.3144, 0.9154], ["O", 0.6599, 0.2353, 0.663], ["O", 0.3177, 0.6671, 0.6918], ["Ca", 0.0227, 0.7336, 0.4356], ["O", 0.3019, 0.3225, 0.162], ["O", 0.0046, 0.3859, 0.484], ["O", 0.6477, 0.926, 0.0283], ["Al", 0.287, 0.6327, 0.5544], ["O", 0.7632, 0.9606, 0.458], ["O", 0.6046, 0.8427, 0.339], ["Al", 0.8757, 0.9862, 0.5466], ["O", 0.8393, 0.7136, 0.0455], ["Ca", 0.0183, 0.9365, 0.7362], ["O", 0.9874, 0.479, 0.0338], ["Ca", 0.5629, 0.0095, 0.4612], ["O", 0.7086, 0.528, 0.8098], ["Ca", 0.4408, 0.4222, 0.3628], ["Ca", 0.9811, 0.3445, 0.8629], ["O", 0.2053, 0.2584, 0.7029], ["O", 0.9943, 0.9016, 0.5473], ["O", 0.4172, 0.1064, 0.608], ["O", 0.0141, 0.1426, 0.7967]]}, "structure_after_r2scan": {"lattice_angstrom": [[11.811, 0.122, -0.03], [0.122, 12.036, -0.268], [-0.03, -0.268, 12.327]], "sites_fractional": [["Ca", 0.8318, 0.1827, 0.7201], ["Al", 0.1053, 0.5561, 0.9758], ["Ca", 0.1796, 0.4683, 0.415], ["Al", 0.3062, 0.8335, 0.3991], ["Ca", 0.1218, 0.3508, 0.0876], ["O", 0.5635, 0.2568, 0.9074], ["O", 0.6499, 0.2, 0.4156], ["O", 0.778, 0.9973, 0.2003], ["Ca", 0.4646, 0.917, 0.9952], ["Ca", 0.2775, 0.3927, 0.8279], ["O", 0.0033, 0.2146, 0.065], ["Ca", 0.5596, 0.0955, 0.7358], ["O", 0.8209, 0.9454, 0.6783], ["O", 0.9, 0.1269, 0.5527], ["Ca", 0.0524, 0.6126, 0.7116], ["Al", 0.4651, 0.4844, 0.6047], ["O", 0.0516, 0.7013, 0.2574], ["Al", 0.1569, 0.1721, 0.8154], ["O", 0.7157, 0.753, 0.7373], ["Ca", 0.8474, 0.3124, 0.1021], ["O", 0.4851, 0.4384, 0.1311], ["O", 0.1034, 0.338, 0.2813], ["O", 0.1387, 0.6206, 0.5276], ["Ca", 0.4968, 0.2426, 0.076], ["O", 0.7032, 0.1794, 0.075], ["O", 0.8849, 0.2586, 0.2878], ["Ca", 0.3537, 0.2761, 0.582], ["O", 0.5583, 0.5911, 0.5982], ["Ca", 0.0583, 0.2222, 0.5897], ["O", 0.3118, 0.537, 0.2709], ["O", 0.523, 0.3694, 0.5236], ["Ca", 0.9566, 0.8761, 0.2096], ["Ca", 0.8092, 0.105, 0.3579], ["O", 0.2324, 0.5151, 0.0544], ["O", 0.8902, 0.4837, 0.3306], ["O", 0.5183, 0.0683, 0.1488], ["O", 0.1727, 0.0646, 0.5331], ["O", 0.3706, 0.9602, 0.4374], ["Al", 0.6008, 0.5249, 0.1739], ["Ca", 0.7002, 0.8027, 0.1537], ["O", 0.1221, 0.5013, 0.8427], ["Ca", 0.4899, 0.6999, 0.3078], ["Ca", 0.3625, 0.9925, 0.2324], ["Al", 0.3127, 0.0165, 0.5614], ["Ca", 0.1601, 0.8696, 0.9672], ["Ca", 0.9011, 0.6083, 0.204], ["Al", 0.7875, 0.6226, 0.7481], ["Al", 0.6494, 0.288, 0.5327], ["Ca", 0.7299, 0.3741, 0.3231], ["O", 0.369, 0.7273, 0.4732], ["O", 0.4507, 0.0309, 0.8585], ["Ca", 0.7938, 0.5364, 0.9728], ["O", 0.9957, 0.0076, 0.3505], ["Al", 0.8898, 0.4196, 0.5814], ["O", 0.8635, 0.5629, 0.6278], ["O", 0.7324, 0.4642, 0.1371], ["Ca", 0.2147, 0.6863, 0.1865], ["Al", 0.0862, 0.9705, 0.4565], ["O", 0.7606, 0.3867, 0.5123], ["O", 0.2997, 0.9497, 0.0667], ["O", 0.5785, 0.663, 0.1467], ["O", 0.426, 0.4149, 0.7198], ["Al", 0.6647, 0.0428, 0.118], ["Al", 0.3375, 0.4618, 0.1477], ["O", 0.9049, 0.6471, 0.8396], ["Al", 0.2401, 0.2629, 0.2803], ["Al", 0.2584, 0.7894, 0.7396], ["O", 0.1639, 0.8506, 0.4198], ["O", 0.3419, 0.5028, 0.521], ["O", 0.2008, 0.0359, 0.849], ["O", 0.2972, 0.3049, 0.4035], ["Ca", 0.6056, 0.3842, 0.7876], ["O", 0.7459, 0.0904, 0.859], ["Ca", 0.7067, 0.5755, 0.4918], ["O", 0.1878, 0.2624, 0.9285], ["Ca", 0.931, 0.0686, 0.9711], ["Al", 0.3307, 0.9744, 0.808], ["O", 0.7382, 0.7566, 0.5152], ["Ca", 0.7459, 0.9029, 0.8638], ["Ca", 0.0296, 0.1263, 0.2231], ["O", 0.9312, 0.3424, 0.69], ["O", 0.9362, 0.8808, 0.902], ["Al", 0.7195, 0.8461, 0.6312], ["O", 0.5983, 0.5197, 0.3224], ["Al", 0.9411, 0.7426, 0.9474], ["Al", 0.9697, 0.3631, 0.3482], ["O", 0.1161, 0.7837, 0.7593], ["Al", 0.7005, 0.2091, 0.9347], ["O", 0.0515, 0.985, 0.0874], ["Al", 0.7329, 0.8305, 0.3943], ["O", 0.2208, 0.1281, 0.2341], ["O", 0.3061, 0.9171, 0.67], ["O", 0.3384, 0.8049, 0.2634], ["O", 0.8274, 0.7667, 0.3025], ["Ca", 0.2023, 0.103, 0.0468], ["O", 0.0814, 0.7006, 0.9963], ["O", 0.5898, 0.9203, 0.6297], ["Ca", 0.4914, 0.7595, 0.6325], ["O", 0.3274, 0.8372, 0.8585], ["O", 0.8031, 0.3122, 0.9176], ["O", 0.6571, 0.239, 0.6636], ["O", 0.3231, 0.6746, 0.6797], ["Ca", 0.0156, 0.732, 0.4334], ["O", 0.3051, 0.3189, 0.1632], ["O", 0.0072, 0.3786, 0.4883], ["O", 0.6543, 0.9261, 0.0225], ["Al", 0.2844, 0.638, 0.5467], ["O", 0.7605, 0.962, 0.4589], ["O", 0.598, 0.8477, 0.3403], ["Al", 0.8704, 0.9881, 0.5515], ["O", 0.8469, 0.7173, 0.0537], ["Ca", 0.0162, 0.9366, 0.7372], ["O", 0.99, 0.4782, 0.0289], ["Ca", 0.5601, 0.0136, 0.4664], ["O", 0.7074, 0.5312, 0.817], ["Ca", 0.4406, 0.424, 0.3675], ["Ca", 0.9848, 0.3489, 0.8623], ["O", 0.2088, 0.2507, 0.7089], ["O", 0.9931, 0.9042, 0.5464], ["O", 0.4202, 0.1075, 0.601], ["O", 0.0104, 0.1445, 0.7992]]}, "run_times": ["r²SCAN and HSE06 on the channel's crystal in our DFT code (4 atoms): 11 s on 16 vCPUs (Intel Xeon).", "melt and quench of the insulator on the channel with PET-MAD, 10 runs (298 atoms): 1,036 to 2,084 s each on 16 vCPUs (AMD EPYC, Intel Xeon).", "r²SCAN relaxation of the stack in our DFT code, 10 runs (388 atoms): 437 to 1,023 s each on 16 vCPUs (Intel Xeon).", "melt, quench and vibrations of the glass with PET-MAD, on its energy's gradient, 6 runs (121 atoms): 2,101 to 5,324 s each on 4 vCPUs (AMD EPYC, Intel Xeon).", "r²SCAN relaxation of the glass in our DFT code, 6 runs (121 atoms): 118 to 195 s each on 16 vCPUs (AMD EPYC, Intel Xeon).", "levels of the glass in our DFT code, once with HSE06 and twice with dielectric-dependent PBE0, 6 runs (121 atoms): 244 to 466 s each on 16 vCPUs (AMD EPYC, Intel Xeon)."]}